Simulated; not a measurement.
{"formula": "NiCu3", "space_group": "Cmmm", "property": "orbital make-up of the electronic states", "method": {"name": "r²SCAN, with Löwdin's projections of the states", "program": "our DFT code", "known_error": "In our tests on 61 crystals, our DFT code and VASP agreed within 0.05 eV on a centre and 1 point on a share nine times in ten, but another choice of orbitals often changes a share by 10 to 60% of itself, and typically moves a centre by 0.1 eV, or by 0.3 for an early metal's d and 0.7 for a metal's p."}, "notes": ["Our DFT code projects the states on free atoms' orbitals, made orthogonal by Löwdin's method, and our own script averages over energy, so counts and shares are approximate.", "A shell's centre is the mean energy of the middle 80% of its filled states, over all its element's atoms, and its marks are the means around their 10% and 90% points. Its count includes its share of the bonds, so a formally empty shell has one too.", "Energies are from the Fermi level, and states are counted down to −12 eV. A shell may have gaps between its marks, so its centre is a mean and needn't be a level. Weight in a distant band can pull a mark far out, and the centre too.", "Densities of states are of both spins, and are converged to about 5%, except beside narrow peaks and in dips. Those at the Fermi level are averaged over about 0.1 eV, so beside a steep edge they take in its tail.", "The rest of the states lies in shells that aren't named, such as most elements' outer s, or in no orbital, as between the atoms. Most metals' empty p shells aren't projected on, so their neighbours' counts and shares take in part of that weight."], "caution": "The crystal's structure or ground state is in some doubt; see the notes after the results.", "structure": {"cell": {"a": 2.638, "b": 4.118, "c": 8.248}, "sites": [["Ni", "2a", 0, 0, 0], ["Cu", "2d", 0, 0, 0.5], ["Cu", "4l", 0, 0.5, 0.2471]], "relaxed_in": "r²SCAN", "starting_structure": "a calculated one from the Materials Project"}, "values": {"filled_shells": {"Ni 3d": {"electrons_per_atom": 8.9, "centre_eV": -1.67, "lower_mark_eV": -3.7, "upper_mark_eV": -0.5}, "Cu 3d": {"electrons_per_atom": 9.8, "centre_eV": -3.0, "lower_mark_eV": -4.6, "upper_mark_eV": -1.6}}, "states_at_the_fermi_level_per_eV_per_atom": 0.45, "mean_states_per_eV_per_atom_in_ranges_from_the_fermi_level": {"−1.5 to 0 eV": 1.24, "−0.3 to 0 eV": 0.53, "0 to 0.3 eV": 0.43, "0 to 1.5 eV": 0.34}, "shares_at_the_fermi_level_percent": {"Ni 3d": 51, "Cu 3d": 16, "the rest": 33}, "states_at_the_fermi_level_per_eV_per_atom_of_its_element": {"Ni 3d": 0.92, "Cu 3d": 0.096}}, "ground_state": {"method": "r²SCAN", "program": "our DFT code", "energy_above_hull_meV_per_atom": 61, "magnetic_order": "ferromagnetic", "kind_of_order_is_decided_in_this_method": false}, "notes_on_the_results": {"notes": ["Within 1.5 eV of the Fermi level the density of states, per eV and atom and averaged over about 0.1 eV, is highest (1.79) at the lower end of that range. Within 1.5 eV of the Fermi level it is lowest (0.26) at the upper end of that range.", "The remaining notes are on the crystal's structure and ground state.", "Another structure of this formula, one built by analogy with a form of PdCu₃, in space group P4/mmm, lies 36 meV per atom below the crystal.", "The magnetic order is undecided, since the lowest states are too close to rank with confidence. DFT often gives a metal weak moments that the real one lacks, so this one's may not be real."]}, "run_times": {"this_property": ["Our DFT code, r²SCAN single point with density of states, 2 runs (4 atoms, 6,728-point k-mesh for the density of states, spin-polarised): 38 s (1,280 k-points) and 63 s (4,032 k-points) on 16 vCPUs (AMD EPYC)."]}}